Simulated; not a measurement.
{"formula": "C19H16O3", "space_group": "P-1", "property": "band gap", "method": {"name": "HSE06, without phonons or spin–orbit coupling, but for the values that name the coupling", "program": "dft", "known_error": ""}, "values": {"band_gap_eV": 2.35, "gap_type": "direct", "valence_top_at": "Γ", "conduction_bottom_at": "Γ", "least_direct_gap_eV": 2.35, "band_gap_with_spin_orbit_eV": 2.35}, "structure": {"cell": {"a": 8.878, "b": 8.585, "c": 10.025, "alpha": 106.52, "beta": 95.96, "gamma": 108.76}, "sites": [["C", "2i", -0.0006, 0.3236, 0.111], ["C", "2i", 0.0223, 0.0541, 0.3509], ["C", "2i", 0.0381, 0.1405, 0.7043], ["C", "2i", 0.0743, 0.7676, 0.2671], ["C", "2i", 0.1081, 0.4938, 0.224], ["C", "2i", 0.1242, 0.9016, 0.6282], ["C", "2i", 0.1388, 0.741, 0.5889], ["C", "2i", 0.2043, 0.2055, 0.7145], ["C", "2i", 0.2594, 0.0571, 0.6657], ["C", "2i", 0.2943, 0.7352, 0.5871], ["C", "2i", 0.3192, 0.3847, 0.7739], ["C", "2i", 0.3073, 0.4983, 0.9005], ["C", "2i", 0.326, 0.0897, 0.0347], ["C", "2i", 0.4135, 0.0521, 0.6638], ["C", "2i", 0.4295, 0.8888, 0.6236], ["C", "2i", 0.4489, 0.4467, 0.7101], ["C", "2i", 0.4202, 0.6668, 0.9614], ["C", "2i", 0.4509, 0.2707, 0.1022], ["C", "2i", 0.4399, 0.3831, 0.2296], ["H", "2i", 0.032, 0.6233, 0.5628], ["H", "2i", 0.0444, 0.6558, 0.986], ["H", "2i", 0.0667, 0.2366, 0.0847], ["H", "2i", 0.1068, 0.7413, 0.8521], ["H", "2i", 0.1542, 0.4728, 0.3201], ["H", "2i", 0.2122, 0.5654, 0.1885], ["H", "2i", 0.2187, 0.0923, -0.0283], ["H", "2i", 0.2099, 0.4509, 0.9523], ["H", "2i", 0.3096, 0.6104, 0.5605], ["H", "2i", 0.2847, 0.0314, 0.1145], ["H", "2i", 0.3721, 0.0048, 0.9613], ["H", "2i", 0.344, 0.3341, 0.2829], ["H", "2i", 0.4574, 0.3628, 0.6096], ["H", "2i", 0.4081, 0.7519, 0.0597], ["H", "2i", 0.4493, 0.1147, 0.3759], ["H", "2i", 0.522, 0.1688, 0.6941], ["O", "2i", 0.0124, 0.6008, 0.2637], ["O", "2i", 0.1613, 0.1587, 0.3759], ["O", "2i", 0.2103, 0.835, 0.2491]], "relaxed_in": "r²SCAN+rVV10", "starting_structure": "a measured one from the Crystallography Open Database"}, "ground_state": {"method": "r²SCAN+rVV10", "program": "dft", "energy_above_hull_meV_per_atom": 189, "band_gap_eV": 1.71, "magnetic_order": "none"}, "notes_on_the_results": {"notes": ["Spin–orbit coupling doesn't change the gap in r²SCAN on this structure, and so is taken not to change HSE06's.", "The remaining notes are on the crystal's structure and ground state.", "Its volume ends 10% smaller and its cell's c ends 8% shorter than in the measured structure from which it began. The calculation leaves out thermal and zero-point expansion."]}, "run_times": {"this_property": ["HSE06 single point with band energies (76 atoms, 18 k-points, bands at 6 k-points): 62 s on 32 vCPUs (Intel Xeon).", "r²SCAN single point, 2 runs (76 atoms): 12 s (18 k-points) and 28 s (72 k-points) on 16 vCPUs (Intel Xeon).", "r²SCAN single point with band energies, 2 runs (76 atoms, 18 k-points): 23 s (bands at 23 k-points) and 34 s (bands at 68 k-points) on 16 vCPUs (Intel Xeon).", "r²SCAN+SOC single point with band energies (76 atoms, 18 k-points, with a search for the band edges over many further k-points): 87 s on 16 vCPUs (Intel Xeon).", "Together these used 82 vCPU-minutes.", "Of these, the runs added for a study of the band edges with spin–orbit coupling (methods run: r²SCAN, r²SCAN+SOC) used 49 vCPU-minutes.", "A calculation may also rest on runs that weren't added for it."]}}